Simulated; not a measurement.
{"formula": "La2PdAu3", "space_group": "Pmm2", "property": "Bader charges", "method": {"name": "r²SCAN, with Bader's analysis of the density", "program": "our DFT code", "known_error": "In our tests on over 100 crystals, our DFT code's and VASP's mean charges of an element differed by 0.01 e in the median, and by about 0.3 e at most, in perchlorates, where our DFT code's match a calculation with all the electrons."}, "notes": ["Sites are numbered by element in the order of the structure's list, and are given only where an element's atoms differ by 0.05 e or more.", "A Bader charge is not an oxidation state: in a salt it's usually smaller, and in an alloy it also counts how the atoms share the space.", "Our own script averages the atoms' charges, and gives any maximum of the density on a bond between two like atoms of a non-metal or metalloid to those atoms.", "Electrons between the atoms, as in an electride, count as an atom's unless the density has a maximum there.", "The values leave out spin–orbit coupling."], "structure": {"cell": {"a": 3.771, "b": 4.438, "c": 8.616}, "sites": [["La", "1a", 0, 0, 0], ["La", "1b", 0, 0.5, 0.4814], ["Pd", "1c", 0.5, 0, 0.3394], ["Au", "1c", 0.5, 0, 0.6509], ["Au", "1d", 0.5, 0.5, 0.1579], ["Au", "1d", 0.5, 0.5, 0.8367]], "relaxed_in": "r²SCAN", "starting_structure": "a calculated one from the Alexandria database"}, "values": {"mean_charges_e": {"La": 1.66, "Pd": -0.75, "Au": -0.85}, "charges_of_unlike_sites_e": {"Au1": -0.82, "Au2": -0.93, "Au3": -0.82}, "mean_basin_volumes_Å3": {"La": 21.7, "Pd": 22.9, "Au": 26.0}}, "ground_state": {"method": "r²SCAN", "program": "our DFT code", "energy_above_hull_meV_per_atom": 22, "magnetic_order": "none"}, "run_times": {"this_property": ["Our DFT code, r²SCAN single point with Bader charges (6 atoms, 630 k-points): 47 s on 4 vCPUs (AMD EPYC)."]}}